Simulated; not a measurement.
{"film": "amorphous In–Ga oxide (In:Ga = 1:1)", "defect": "one added H", "method": "Plane-wave PAW DFT in VASP 6.6.1, with the potentials In_d, Ga_d_GW, Zn, O and H, at 450 eV, in a periodic amorphous cell of about 72 metal atoms, made self-consistent at the one k-point (¼, ¼, ¼). Each run begins with a rough one in PBEsol, which in a charged cell gives a BRMIX warning, as it starts from neutral atoms. Every run is a single point at a structure that r²SCAN relaxed in our DFT code, in a cell that a learned potential had quenched. A defect's structure is a minimum from a search about one site. It needn't be the lowest there, nor its charge the stable one. The cell has one defect for about 100 O, and a uniform background cancels any charge. Its O are matched to the perfect film's by the least movement, which also names any vacant site, and a distance from the defect is from the nearest of that site and its H. r²SCAN and LAK are meta-GGAs, and HSE06 is a screened hybrid. A quadrupole coupling, as NMR sees it, is C_Q = eQV_zz/h, where V_zz is the largest principal value in size of the electric field gradient at the nucleus, with the atoms at rest and no spin. η is that tensor's asymmetry, from 0 to 1, and near 1 the sign of C_Q means little. Q is 2.85783 for ²H, −25.58 for ¹⁷O, 772 for ¹¹⁵In, 107 for ⁷¹Ga and 122 for ⁶⁷Zn, in mb (Pyykkö, Mol. Phys. 116, 1328, 2018), the last good to 8%. The cores are frozen, so their polarisation is left out. The atoms described are any H, any hydroxyl's O, the nearest metal to any H on metal and, where electrons are trapped, the nearby metal or pair of metals whose spheres gain most s electrons in r²SCAN. Beside an H, those must also match the metals that hold the electrons in our DFT code. If that leaves no O or no metal, the most changed one is added, which is that within 4 Å whose 1s level the defect moves most, up or down. In, Ga and Zn count as bonded to O within 2.65, 2.35 and 2.5 Å, and to H within 2.45, 2.2 and 2.25, and H to O within 1.3.", "film's_making": "The film is modelled by 8 cubic, periodic and stoichiometric cells of 180 atoms, with no surface and no hydrogen of their own. A learned potential cooled each from a melt, at 10 K/ps from 1,900 to 700 K, at no pressure. r²SCAN relaxed the cells to zero pressure, though a cube keeps a shear stress of about 1 GPa, and aged them: it put a vacancy (neutral, and +2) or a proton at each O, or a hydride beside each metal atom, relaxed, undid that and relaxed again, and kept any form that was over 0.04 eV lower with no O–O or metal–metal bond. A wider search can still find lower ones. A sputtered or ALD film isn't made so, and its structure may differ.", "known_errors": "Against PySCF's r²SCAN with all electrons in 11 small molecules, the gradients at In, Ga and Zn were on average 10 to 12% too small with the usual potentials, and 2 to 4% with semicore ones, which free the next s and p shells. With either they were about 4% too small at O, and 3% too large at H. In four cells of amorphous InGaZnO₄, semicore potentials raised In's by 10%, Ga's by 9% and Zn's by 4%. No value here is corrected for that. In five defects' cells with the usual potentials, a cutoff of 600 eV or four k-points moved an element's in r²SCAN by under 1% on average. No larger cell was tried, and no second code has repeated a film.", "lab_check": "Against seven measured couplings of Zn, Ga and O in crystalline oxides and hydroxides, r²SCAN's median miss was 20%, which misses our bar of 15%, LAK's 20% and HSE06's 18%. r²SCAN's were 20 to 26% too small at three Ga, 43% at the one Zn, and up to 17% too large at three O. With semicore potentials, which we tried afterwards, its median miss was 18%. We found none at In or H, or in a film.", "series": "Quadrupole couplings: added H atoms in amorphous In–Ga oxide (In:Ga = 1:1)", "cell": {"name": "cell 1, site 140", "atoms_with_no_defect": "In36 Ga36 O108", "side_Å": 13.14, "film's_density_g/cm³": 6.02}, "charge": "−1", "hydrogen_is": "H on metal", "atoms_within_4_Å_of_the_defect_or_described_below,_by_their_numbers_in_this_cell,_xyz_in_Å": "H 180: 0.00 0.00 0.00; Ga 65: -1.44 0.45 -0.67; Ga 54: -0.10 -2.20 -0.25; O 140: 1.62 -1.55 0.17; In 24: 2.26 0.43 -0.08; O 175: -1.67 -1.40 -0.91; O 118: 1.16 2.16 -0.50; O 135: -1.63 1.79 0.70; O 161: -0.61 0.92 -2.40; O 169: -0.99 -0.51 2.51; O 133: 1.68 0.95 1.96; In 28: 0.20 2.49 1.39; Ga 52: 0.85 -0.43 2.90; In 22: 0.64 -1.05 -2.94; O 177: 2.32 -0.09 -2.22; Ga 61: 0.19 2.72 -2.00; O 113: -0.48 -3.22 1.20; O 123: 0.26 -2.87 -1.96; O 158: -3.26 0.76 -1.04; In 0: -2.42 1.13 2.54; O 125: 1.69 -2.04 2.79", "about_this_form": ["This form came from a search for H on metal, which usually isn't the lowest at this charge: in r²SCAN a hydroxyl beside a metal–metal bond is often lower.", "The film doesn't go back once this defect is undone, so its changes include a lasting rearrangement."], "nuclei": [{"nucleus": "²H of atom 180", "is": "an H on metal", "neighbours_(and_how_many_O_each_metal_has)": "Ga at 1.65 Å (4 O), In at 2.30 Å (6 O); nearest O at 2.25 and 2.37 Å", "C_Q_MHz": {"r²SCAN": 0.056, "LAK": 0.059, "HSE06": 0.058}, "η": {"r²SCAN": 0.3, "LAK": 0.3, "HSE06": 0.29}}, {"nucleus": "¹⁷O of atom 175", "is": "the most changed O within 4 Å", "neighbours_(and_how_many_O_each_metal_has)": "Ga at 1.88 Å (4 O), Ga at 1.89 Å (4 O), In at 2.08 Å (5 O)", "from_the_defect_Å": 2.37, "in_the_perfect_film": "Ga at 1.82 Å (5 O), Ga at 1.85 Å (4 O), In at 2.27 Å (6 O), In at 2.45 Å (6 O)", "moved_from_there_Å": 0.98, "in_the_perfect_film_in_r²SCAN": {"C_Q_MHz": -2.84, "η": 0.61}, "C_Q_MHz": {"r²SCAN": 4.81, "LAK": 4.45, "HSE06": 4.98}, "η": {"r²SCAN": 0.6, "LAK": 0.64, "HSE06": 0.59}}, {"nucleus": "⁷¹Ga of atom 65", "is": "the nearest metal to an H on metal", "neighbours": "O at 1.89, 1.89, 1.93 and 1.97 Å; H at 1.65 Å; nearest metal Ga at 3.00 Å", "from_the_defect_Å": 1.65, "in_the_perfect_film": "O at 1.82, 1.84, 1.92, 1.94 and 2.15 Å; nearest metal Ga at 2.97 Å", "moved_from_there_Å": 0.21, "in_the_perfect_film_in_r²SCAN": {"C_Q_MHz": -19.4, "η": 0.34}, "C_Q_MHz": {"r²SCAN": 23.4, "LAK": 23.6, "HSE06": 23.8}, "η": {"r²SCAN": 0.45, "LAK": 0.46, "HSE06": 0.45}}], "other_atoms_within_4_Å": {"columns": "the atom (and its neighbours), its distance from the defect in Å, C_Q in MHz in the perfect film in r²SCAN, the same here in r²SCAN, LAK and HSE06, and η here in r²SCAN", "rows": ["Ga 54 (4 O) 2.21 -21.3 24.6 24.7 25.1 0.48", "O 140 (InGa2) 2.25 5.56 5.84 5.54 6.00 0.46", "In 24 (6 O and 1 H, was 6 O) 2.30 -109 -185 -185 -195 0.37", "O 118 (In3Ga, was In2Ga2) 2.51 -1.81 2.48 2.38 2.56 0.34", "O 135 (In2Ga) 2.52 3.79 3.62 3.34 3.80 0.14", "O 161 (InGa3) 2.64 -1.56 2.74 2.63 2.83 0.83", "O 169 (InGa2) 2.75 5.18 5.46 5.15 5.64 0.36", "O 133 (In3Ga) 2.75 -2.75 -2.76 -2.63 -2.81 0.13", "In 28 (6 O) 2.86 249 258 257 270 0.79", "Ga 52 (4 O) 3.05 11.6 12.2 12.3 12.4 0.75", "In 22 (6 O) 3.19 183 348 345 365 0.34", "O 177 (In4) 3.21 1.39 1.39 1.30 1.49 0.66", "Ga 61 (5 O) 3.39 7.6 -9.3 -9.5 -9.8 0.72", "O 113 (InGa2) 3.46 2.96 3.11 2.90 3.26 0.66", "O 123 (In2Ga) 3.49 3.91 4.20 4.00 4.35 0.15", "O 158 (InGa2, was In2Ga2) 3.51 4.01 4.71 4.35 4.97 0.77", "In 0 (6 O) 3.68 -237 -226 -223 -240 0.27", "O 125 (Ga3) 3.85 5.25 4.98 4.69 5.14 0.48"]}, "run_times": ["r²SCAN ground state, with core levels and field gradients, in VASP, 2 runs (180 to 181 atoms): 774 to 832 s each on 16 vCPUs (AMD EPYC).", "LAK ground state, with core levels and field gradients, in VASP (181 atoms): 1,007 s on 16 vCPUs (AMD EPYC).", "HSE06 ground state, with core levels and field gradients, in VASP (181 atoms): 2,143 s on 16 vCPUs (AMD EPYC)."]}